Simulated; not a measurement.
{"film": "amorphous Ga–Zn oxide (Ga:Zn = 2:1)", "defect": "an oxygen vacancy", "method": "Plane-wave PAW DFT in VASP 6.6.1, with the potentials In_d, Ga_d_GW, Zn, O and H, at 450 eV, in a periodic amorphous cell of about 72 metal atoms, made self-consistent at the one k-point (¼, ¼, ¼). Each run begins with a rough one in PBEsol, which in a charged cell gives a BRMIX warning, as it starts from neutral atoms. Every run is a single point at a structure that r²SCAN relaxed in our DFT code, in a cell that a learned potential had quenched. A defect's structure is a minimum from a search about one site. It needn't be the lowest there, nor its charge the stable one. The cell has one defect for about 100 O, and a uniform background cancels any charge. Its O are matched to the perfect film's by the least movement, which also names any vacant site, and a distance from the defect is from the nearest of that site and its H. r²SCAN and LAK are meta-GGAs, and HSE06 is a screened hybrid. A quadrupole coupling, as NMR sees it, is C_Q = eQV_zz/h, where V_zz is the largest principal value in size of the electric field gradient at the nucleus, with the atoms at rest and no spin. η is that tensor's asymmetry, from 0 to 1, and near 1 the sign of C_Q means little. Q is 2.85783 for ²H, −25.58 for ¹⁷O, 772 for ¹¹⁵In, 107 for ⁷¹Ga and 122 for ⁶⁷Zn, in mb (Pyykkö, Mol. Phys. 116, 1328, 2018), the last good to 8%. The cores are frozen, so their polarisation is left out. The atoms described are any H, any hydroxyl's O, the nearest metal to any H on metal and, where electrons are trapped, the nearby metal or pair of metals whose spheres gain most s electrons in r²SCAN. Beside an H, those must also match the metals that hold the electrons in our DFT code. If that leaves no O or no metal, the most changed one is added, which is that within 4 Å whose 1s level the defect moves most, up or down. In, Ga and Zn count as bonded to O within 2.65, 2.35 and 2.5 Å, and to H within 2.45, 2.2 and 2.25, and H to O within 1.3. Sites with no such form, which can be most of them, give no value. Two sites that lead to one form count once, and a quantity is over those that have it in all its methods.", "film's_making": "The film is modelled by 8 cubic, periodic and stoichiometric cells of 168 atoms, with no surface and no hydrogen of their own. A learned potential cooled each from a melt, at 10 K/ps from 1,900 to 700 K, at no pressure. r²SCAN relaxed the cells to zero pressure, though a cube keeps a shear stress of about 1 GPa, and aged them: it put a vacancy (neutral, and +2) or a proton at each O, or a hydride beside each metal atom, relaxed, undid that and relaxed again, and kept any form that was over 0.04 eV lower with no O–O or metal–metal bond. A wider search can still find lower ones. A sputtered or ALD film isn't made so, and its structure may differ.", "known_errors": "Against PySCF's r²SCAN with all electrons in 11 small molecules, the gradients at In, Ga and Zn were on average 10 to 12% too small with the usual potentials, and 2 to 4% with semicore ones, which free the next s and p shells. With either they were about 4% too small at O, and 3% too large at H. In four cells of amorphous InGaZnO₄, semicore potentials raised In's by 10%, Ga's by 9% and Zn's by 4%. No value here is corrected for that. In five defects' cells with the usual potentials, a cutoff of 600 eV or four k-points moved an element's in r²SCAN by under 1% on average. No larger cell was tried, and no second code has repeated a film.", "lab_check": "Against seven measured couplings of Zn, Ga and O in crystalline oxides and hydroxides, r²SCAN's median miss was 20%, which misses our bar of 15%, LAK's 20% and HSE06's 18%. r²SCAN's were 20 to 26% too small at three Ga, 43% at the one Zn, and up to 17% too large at three O. With semicore potentials, which we tried afterwards, its median miss was 18%. We found none at In or H, or in a film.", "summary_of": "Quadrupole couplings", "density_g/cm³": 5.08, "cells": 8, "the size of ¹⁷O's C_Q at the most changed O within 4 Å at charge +2, in MHz": {"values": 34, "how_many_of_those_are_of_a_form_that": {"leaves a lasting rearrangement of the film": 15, "lies over another that a wider search found at its site": 3}, "mean": {"r²SCAN": 4.98, "LAK": 4.68, "HSE06": 5.15}, "standard_deviation": {"r²SCAN": 1.28, "LAK": 1.19, "HSE06": 1.3}, "least": {"r²SCAN": 2.27, "LAK": 2.2, "HSE06": 2.36}, "most": {"r²SCAN": 7.31, "LAK": 6.97, "HSE06": 7.48}, "mean_by_the_atom's_neighbours,_or_for_a_hydroxyl's_H_by_its_O's": {"Ga2Zn (14 values)": {"r²SCAN": 5.3, "LAK": 4.94, "HSE06": 5.48}, "Ga2Zn2 (3 values)": {"r²SCAN": 2.62, "LAK": 2.54, "HSE06": 2.72}, "Ga3 (9 values)": {"r²SCAN": 6.08, "LAK": 5.73, "HSE06": 6.27}, "Ga3Zn (3 values)": {"r²SCAN": 3.71, "LAK": 3.55, "HSE06": 3.83}, "GaZn3 (3 values)": {"r²SCAN": 4.22, "LAK": 4.01, "HSE06": 4.36}}}, "the size of ¹⁷O's C_Q at the most changed O within 4 Å at charge 0, in MHz": {"values": 32, "how_many_of_those_are_of_a_form_that": {"leaves a lasting rearrangement of the film": 8}, "mean": {"r²SCAN": 4.95, "LAK": 4.67, "HSE06": 5.11}, "standard_deviation": {"r²SCAN": 1.09, "LAK": 1.03, "HSE06": 1.11}, "least": {"r²SCAN": 2.1, "LAK": 1.97, "HSE06": 2.17}, "most": {"r²SCAN": 7.04, "LAK": 6.71, "HSE06": 7.18}, "mean_by_the_atom's_neighbours,_or_for_a_hydroxyl's_H_by_its_O's": {"Ga2Zn (11 values)": {"r²SCAN": 5.33, "LAK": 5.03, "HSE06": 5.49}, "Ga3 (13 values)": {"r²SCAN": 5.22, "LAK": 4.91, "HSE06": 5.39}, "GaZn3 (3 values)": {"r²SCAN": 3.45, "LAK": 3.3, "HSE06": 3.57}}}, "the size of ⁶⁷Zn's C_Q at a metal with a share of the trapped electrons at charge 0, in MHz": {"values": 9, "how_many_of_those_are_of_a_form_that": {"leaves a lasting rearrangement of the film": 2}, "mean": {"r²SCAN": 25.2, "LAK": 25.8, "HSE06": 26.2}, "standard_deviation": {"r²SCAN": 13.4, "LAK": 13.4, "HSE06": 13.9}, "least": {"r²SCAN": 7.1, "LAK": 7.2, "HSE06": 7.7}, "most": {"r²SCAN": 50.7, "LAK": 51.1, "HSE06": 53.5}}, "the size of ⁶⁷Zn's C_Q at the most changed metal within 4 Å at charge +2, in MHz": {"values": 12, "how_many_of_those_are_of_a_form_that": {"leaves a lasting rearrangement of the film": 5, "lies over another that a wider search found at its site": 1}, "mean": {"r²SCAN": 40.7, "LAK": 41.4, "HSE06": 41.4}, "standard_deviation": {"r²SCAN": 13.7, "LAK": 14.0, "HSE06": 13.5}, "least": {"r²SCAN": 20.4, "LAK": 20.7, "HSE06": 21.4}, "most": {"r²SCAN": 57.8, "LAK": 58.6, "HSE06": 58.0}, "mean_by_the_atom's_neighbours,_or_for_a_hydroxyl's_H_by_its_O's": {"3 O (7 values)": {"r²SCAN": 51.2, "LAK": 52.1, "HSE06": 51.7}, "4 O (4 values)": {"r²SCAN": 26.3, "LAK": 26.5, "HSE06": 27.6}}}, "the size of ⁷¹Ga's C_Q at a metal with a share of the trapped electrons at charge 0, in MHz": {"values": 52, "how_many_of_those_are_of_a_form_that": {"leaves a lasting rearrangement of the film": 14}, "mean": {"r²SCAN": 21.5, "LAK": 22.5, "HSE06": 22.5}, "standard_deviation": {"r²SCAN": 6.8, "LAK": 6.8, "HSE06": 7.0}, "least": {"r²SCAN": 10.3, "LAK": 11.5, "HSE06": 10.8}, "most": {"r²SCAN": 39.2, "LAK": 40.3, "HSE06": 41.1}, "mean_by_the_atom's_neighbours,_or_for_a_hydroxyl's_H_by_its_O's": {"3 O (46 values)": {"r²SCAN": 22.0, "LAK": 23.0, "HSE06": 23.1}, "4 O (6 values)": {"r²SCAN": 17.2, "LAK": 18.1, "HSE06": 18.0}}}, "the size of ⁷¹Ga's C_Q at the most changed metal within 4 Å at charge +2, in MHz": {"values": 22, "how_many_of_those_are_of_a_form_that": {"leaves a lasting rearrangement of the film": 10, "lies over another that a wider search found at its site": 2}, "mean": {"r²SCAN": 26.9, "LAK": 27.0, "HSE06": 28.0}, "standard_deviation": {"r²SCAN": 10.7, "LAK": 10.7, "HSE06": 11.1}, "least": {"r²SCAN": 13.3, "LAK": 13.4, "HSE06": 13.9}, "most": {"r²SCAN": 56.8, "LAK": 56.9, "HSE06": 59.5}}}